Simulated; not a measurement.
{"material": "amorphous B₀.₈Ta₀.₂O₁.₇ on Ga₂AsP", "family": "amorphous insulators on silicon, germanium and other cubic channels", "design": {"channel": "Ga2AsP", "host": "B", "guest": "Ta", "share": 0.2, "nitrogen": 0}, "what": "one cell of amorphous B₀.₈Ta₀.₂O₁.₇", "formula": "Ta9B35O75", "method": "Quenched from the melt with the learned potential PET-MAD, which also gave the vibrations, and relaxed with its cell in r²SCAN (our DFT code). The gap with vibrations is from one snapshot, so its difference from the gap at rest is noisy. A gap is at Γ. It passes over one filled level for every 20 anions, and up to as many empty ones that are spread over fewer than ten atoms. The optical permittivity is from r²SCAN in VASP.", "check_against_measurements": {"summary": "This method failed its check, against internal photoemission from one group on 12 channels and photoemission from seven groups on silicon. Between channels, a change in the insulator's conduction edge over the channel's valence edge was 0.68 eV off (root mean square), where 0.5 was allowed and predicting no change gives 0.70. A change of insulator was 0.69 eV off for electrons, against 0.64, and 0.87 for holes, against 0.92. Without silica, both were about twice as far off as predicting no change. Against internal photoemission, the conduction edges of insulators other than silica lay 0.5 eV too low on silicon, on average, and 0.5 eV too high on germanium. Barriers for holes were 0.7 eV too high on average, and Al₂O₃'s and HfO₂'s on silicon 0.9 to 2.3 eV too high. Nine of the alloy channels weren't compared, SiGe among them. The channel's gap, which the barrier for electrons subtracts, is unchecked, as are the density, the permittivity and the bonds.", "properties": {}}, "caveats": ["By our own rule, a cell is partly crystallised if its cations' strongest Bragg peak is over half a perfect crystal's. Glassy ones have 0.15 to 0.4 of it, and some lie between.", "The hybrid's gaps of these glasses can miss those of real films by about 2 eV either way. Silica's is 9.9 eV against a measured 8.9 (Afanas'ev and Stesmans, 2000)."], "quench_ps": 14.4, "partly_crystallised": false, "density_g_cm3": 3.206, "optical_permittivity_zz": 2.577, "gap_ev": {"r2scan": 4.295, "hse06": 5.385, "dielectric_dependent_pbe0": 7.522, "dielectric_dependent_pbe0_with_vibrations": 7.362}, "cations": {"B": {"anions_around": 3.0, "median_bond_angstrom": 1.367}, "Ta": {"anions_around": 5.889, "median_bond_angstrom": 1.948}}, "largest_force_left_ev_angstrom": 0.014, "structure_from_learned_potential": {"lattice_angstrom": [[11.854, 0.0, 0.0], [0.0, 11.854, 0.0], [0.0, 0.0, 11.854]], "sites_fractional": [["O", 0.1776, 0.1582, 0.2084], ["O", 0.4496, 0.8944, 0.4648], ["O", 0.3998, 0.6428, 0.2092], ["O", 0.1782, 0.9295, 0.1958], ["O", 0.0031, 0.3468, 0.5844], ["O", 0.3878, 0.0659, 0.1315], ["O", 0.2714, 0.2012, 0.6505], ["Ta", 0.8155, 0.647, 0.6623], ["O", 0.8859, 0.2943, 0.7982], ["O", 0.5975, 0.8239, 0.2685], ["O", 0.4746, 0.6058, 0.6921], ["O", 0.6539, 0.3813, 0.2551], ["O", 0.9731, 0.6202, 0.7161], ["O", 0.2266, 0.7359, 0.1685], ["B", 0.9973, 0.7094, 0.94], ["O", 0.0069, 0.8235, 0.9421], ["B", 0.4683, 0.9772, 0.7178], ["B", 0.4924, 0.0698, 0.8987], ["O", 0.9978, 0.4763, 0.388], ["Ta", 0.8947, 0.3994, 0.4836], ["O", 0.0915, 0.6469, 0.9028], ["B", 0.9785, 0.23, 0.8248], ["Ta", 0.3581, 0.1903, 0.2294], ["B", 0.5754, 0.5705, 0.6498], ["B", 0.2327, 0.3474, 0.3831], ["O", 0.5289, 0.1675, 0.9476], ["B", 0.4839, 0.566, 0.1861], ["O", 0.3291, 0.3083, 0.3396], ["O", 0.0247, 0.0428, 0.0593], ["B", 0.7961, 0.6571, 0.292], ["B", 0.9681, 0.8269, 0.5514], ["B", 0.1072, 0.531, 0.9131], ["O", 0.0627, 0.5064, 0.2042], ["O", 0.5171, 0.0544, 0.7876], ["Ta", 0.7557, 0.3529, 0.7338], ["O", 0.7755, 0.5025, 0.7588], ["B", 0.8772, 0.8399, 0.2328], ["O", 0.0962, 0.4777, 0.0123], ["O", 0.4243, 0.7278, 0.8893], ["O", 0.9647, 0.9087, 0.2465], ["B", 0.6707, 0.4943, 0.2551], ["O", 0.9718, 0.9275, 0.4939], ["B", 0.0226, 0.0682, 0.9494], ["O", 0.7762, 0.3214, 0.584], ["O", 0.1804, 0.589, 0.5891], ["B", 0.3508, 0.6482, 0.8545], ["O", 0.6106, 0.8725, 0.0791], ["O", 0.3338, 0.8777, 0.08], ["O", 0.0691, 0.9988, 0.8689], ["B", 0.6382, 0.8129, 0.9855], ["B", 0.838, 0.2077, 0.2922], ["O", 0.9696, 0.1653, 0.9181], ["B", 0.0715, 0.8842, 0.8651], ["B", 0.8008, 0.704, 0.9186], ["O", 0.4317, 0.0175, 0.6176], ["O", 0.4971, 0.3597, 0.9177], ["O", 0.7921, 0.7232, 0.8065], ["O", 0.3362, 0.5527, 0.9133], ["B", 0.2462, 0.8517, 0.1518], ["O", 0.4271, 0.9913, 0.9508], ["O", 0.8576, 0.2926, 0.3717], ["B", 0.332, 0.2955, 0.6638], ["B", 0.4805, 0.4069, 0.5967], ["O", 0.5233, 0.2234, 0.2469], ["O", 0.2474, 0.5413, 0.1243], ["O", 0.444, 0.3065, 0.6385], ["O", 0.7763, 0.5438, 0.2654], ["B", 0.084, 0.4779, 0.3147], ["B", 0.6323, 0.2652, 0.2533], ["O", 0.0675, 0.777, 0.5814], ["O", 0.4501, 0.8662, 0.7445], ["O", 0.3586, 0.7213, 0.5081], ["O", 0.5833, 0.4527, 0.628], ["O", 0.262, 0.3463, 0.895], ["Ta", 0.0618, 0.0481, 0.2126], ["O", 0.1216, 0.0268, 0.3928], ["B", 0.1343, 0.5107, 0.117], ["O", 0.8997, 0.6562, 0.9616], ["B", 0.5573, 0.2647, 0.8923], ["O", 0.5809, 0.5693, 0.2475], ["O", 0.9279, 0.1416, 0.261], ["Ta", 0.3742, 0.4129, 0.0017], ["O", 0.2839, 0.662, 0.754], ["O", 0.7201, 0.7314, 0.9952], ["O", 0.8681, 0.7777, 0.5809], ["Ta", 0.1168, 0.2322, 0.6033], ["O", 0.2701, 0.974, 0.5097], ["B", 0.6216, 0.7502, 0.3533], ["O", 0.3391, 0.3011, 0.1054], ["O", 0.2695, 0.3925, 0.6983], ["B", 0.2927, 0.6431, 0.1675], ["O", 0.6575, 0.6442, 0.6299], ["B", 0.6655, 0.8586, 0.1817], ["O", 0.1913, 0.4483, 0.344], ["O", 0.7761, 0.8821, 0.1909], ["O", 0.073, 0.2327, 0.7604], ["O", 0.8813, 0.7209, 0.2492], ["O", 0.3195, 0.0809, 0.3512], ["O", 0.8405, 0.538, 0.5402], ["O", 0.642, 0.2736, 0.8151], ["B", 0.3829, 0.9799, 0.0579], ["B", 0.0473, 0.0116, 0.4845], ["B", 0.4862, 0.8124, 0.8407], ["B", 0.3832, 0.9619, 0.5311], ["O", 0.7247, 0.7047, 0.3706], ["B", 0.2417, 0.0294, 0.4126], ["O", 0.5893, 0.8364, 0.884], ["O", 0.1759, 0.2859, 0.464], ["Ta", 0.3378, 0.5983, 0.6014], ["O", 0.049, 0.0963, 0.5636], ["O", 0.1269, 0.8294, 0.7822], ["O", 0.4733, 0.4942, 0.0986], ["Ta", 0.1121, 0.6848, 0.7047], ["B", 0.2219, 0.4021, 0.8061], ["O", 0.407, 0.4708, 0.5319], ["O", 0.7268, 0.1946, 0.2552], ["B", 0.4496, 0.7809, 0.4629], ["O", 0.1359, 0.4816, 0.8128], ["O", 0.5378, 0.7202, 0.4275]]}, "structure_after_r2scan": {"lattice_angstrom": [[11.602, -0.229, -0.103], [-0.229, 11.336, 0.381], [-0.103, 0.381, 12.646]], "sites_fractional": [["O", 0.1868, 0.1617, 0.1994], ["O", 0.4605, 0.9289, 0.4944], ["O", 0.4047, 0.6365, 0.2256], ["O", 0.1652, 0.9306, 0.1611], ["O", 0.9909, 0.3354, 0.5621], ["O", 0.3856, 0.0695, 0.1141], ["O", 0.2241, 0.2298, 0.6741], ["Ta", 0.8257, 0.6377, 0.6639], ["O", 0.8279, 0.2204, 0.7454], ["O", 0.5919, 0.827, 0.2547], ["O", 0.4879, 0.6019, 0.6982], ["O", 0.6492, 0.3671, 0.2923], ["O", 0.9786, 0.6359, 0.7381], ["O", 0.2279, 0.7328, 0.1882], ["B", 0.9913, 0.6983, 0.9349], ["O", 0.997, 0.8187, 0.9312], ["B", 0.4514, 0.0011, 0.7226], ["B", 0.4776, 0.0871, 0.8948], ["O", 0.0101, 0.4865, 0.3799], ["Ta", 0.8871, 0.4137, 0.4632], ["O", 0.0942, 0.6419, 0.9149], ["B", 0.9281, 0.168, 0.7812], ["Ta", 0.3621, 0.1776, 0.2215], ["B", 0.5784, 0.5663, 0.644], ["B", 0.2378, 0.3247, 0.3788], ["O", 0.5213, 0.1844, 0.9419], ["B", 0.4946, 0.5709, 0.1973], ["O", 0.3312, 0.2796, 0.3371], ["O", 0.0098, 0.0816, 0.0545], ["B", 0.7919, 0.6572, 0.3332], ["B", 0.9786, 0.8307, 0.5626], ["B", 0.1168, 0.522, 0.9271], ["O", 0.0647, 0.4913, 0.2004], ["O", 0.4851, 0.0868, 0.7876], ["Ta", 0.7271, 0.3335, 0.6931], ["O", 0.7937, 0.469, 0.7334], ["B", 0.8764, 0.8268, 0.2351], ["O", 0.1081, 0.4627, 0.022], ["O", 0.4594, 0.735, 0.8851], ["O", 0.9609, 0.9083, 0.2398], ["B", 0.6677, 0.4831, 0.2966], ["O", 0.9932, 0.8855, 0.4641], ["B", 0.0121, 0.0747, 0.9484], ["O", 0.7538, 0.3384, 0.5467], ["O", 0.1778, 0.6158, 0.6199], ["B", 0.3685, 0.6623, 0.8634], ["O", 0.6104, 0.8572, 0.0704], ["O", 0.3316, 0.8706, 0.0767], ["O", 0.0898, 0.0063, 0.9018], ["B", 0.6489, 0.8198, 0.9776], ["B", 0.8499, 0.2073, 0.2921], ["O", 0.9357, 0.1393, 0.8874], ["B", 0.085, 0.8905, 0.8836], ["B", 0.7911, 0.6862, 0.9056], ["O", 0.395, 0.0385, 0.6328], ["O", 0.5311, 0.3899, 0.9358], ["O", 0.7694, 0.6894, 0.8007], ["O", 0.3403, 0.5713, 0.9326], ["B", 0.2412, 0.8481, 0.145], ["O", 0.4211, 0.9945, 0.9473], ["O", 0.8701, 0.2903, 0.3666], ["B", 0.3101, 0.3116, 0.6719], ["B", 0.4616, 0.4096, 0.5886], ["O", 0.5299, 0.2014, 0.2495], ["O", 0.2535, 0.5412, 0.1305], ["O", 0.4122, 0.3032, 0.6208], ["O", 0.7719, 0.5299, 0.3413], ["B", 0.0899, 0.4687, 0.307], ["B", 0.6373, 0.2496, 0.2659], ["O", 0.0739, 0.8205, 0.6279], ["O", 0.4687, 0.8839, 0.744], ["O", 0.3681, 0.7441, 0.5349], ["O", 0.5731, 0.4444, 0.6177], ["O", 0.2939, 0.3505, 0.9056], ["Ta", 0.0599, 0.0516, 0.1961], ["O", 0.1285, 0.0101, 0.3636], ["B", 0.1406, 0.4995, 0.1204], ["O", 0.8923, 0.635, 0.9468], ["B", 0.5549, 0.2883, 0.8878], ["O", 0.5895, 0.5656, 0.2644], ["O", 0.9397, 0.146, 0.2582], ["Ta", 0.4006, 0.4282, 0.0106], ["O", 0.3012, 0.6749, 0.7689], ["O", 0.7241, 0.7305, 0.9802], ["O", 0.8742, 0.7855, 0.595], ["Ta", 0.0902, 0.2105, 0.5827], ["O", 0.2671, 0.9961, 0.4973], ["B", 0.6122, 0.7699, 0.3507], ["O", 0.3602, 0.3128, 0.1128], ["O", 0.2931, 0.4176, 0.7226], ["B", 0.2967, 0.6393, 0.1816], ["O", 0.6679, 0.6357, 0.614], ["B", 0.663, 0.844, 0.1687], ["O", 0.1967, 0.4282, 0.3325], ["O", 0.7786, 0.8521, 0.1758], ["O", 0.0103, 0.1517, 0.7105], ["O", 0.8818, 0.7094, 0.2807], ["O", 0.3306, 0.0393, 0.3216], ["O", 0.8744, 0.5509, 0.5455], ["O", 0.6061, 0.2961, 0.7924], ["B", 0.3799, 0.9803, 0.049], ["B", 0.0509, 0.9901, 0.4478], ["B", 0.5126, 0.8333, 0.8368], ["B", 0.3752, 0.9867, 0.5414], ["O", 0.7143, 0.7217, 0.3808], ["B", 0.2471, 0.0162, 0.3905], ["O", 0.6118, 0.8737, 0.8826], ["O", 0.1831, 0.2694, 0.465], ["Ta", 0.3391, 0.6112, 0.624], ["O", 0.0338, 0.0784, 0.5121], ["O", 0.158, 0.8431, 0.8169], ["O", 0.4942, 0.5202, 0.104], ["Ta", 0.1226, 0.7067, 0.7334], ["B", 0.244, 0.4108, 0.825], ["O", 0.3939, 0.4929, 0.538], ["O", 0.7367, 0.1878, 0.2563], ["B", 0.454, 0.8118, 0.4808], ["O", 0.1469, 0.4765, 0.8336], ["O", 0.5268, 0.7555, 0.4235]]}, "run_times": ["r²SCAN and HSE06 on the channel's crystal in our DFT code (8 atoms): 49 s on 16 vCPUs (AMD EPYC).", "melt, quench and vibrations of the glass with PET-MAD, 6 runs (119 atoms): 3,123 to 4,122 s each on 4 vCPUs (AMD EPYC).", "r²SCAN relaxation of the glass in our DFT code, 6 runs (119 atoms): 272 to 992 s each on 16 vCPUs (AMD EPYC, Intel Xeon).", "levels of the glass in our DFT code, once with HSE06 and twice with dielectric-dependent PBE0, 6 runs (119 atoms): 239 to 774 s each on 16 vCPUs (AMD EPYC, Intel Xeon).", "melt and quench of the insulator on the channel with PET-MAD, 10 runs (246 atoms): 1,328 to 1,884 s each on 16 vCPUs (AMD EPYC).", "r²SCAN relaxation of the stack in our DFT code, 10 runs (246 atoms): 226 to 815 s each on 16 vCPUs (AMD EPYC, Intel Xeon)."]}